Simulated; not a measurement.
{"formula": "Ba3Hf2O7", "space_group": "I4/mmm", "property": "point defect", "of": {"defect": "interstitial H"}, "method": {"name": "HSE06 supercell at one k-point, with the atoms held where r²SCAN left them after a search in PBEsol, and corrected for its size", "program": "VASP 6.6.1, with our DFT code for the band gap and the permittivities, and pydefect 0.10.1 for the correction", "known_error": "Hydrogen's levels were 0.09 eV from measured ones on average in eight semiconductors, though in wide gaps it came out deep where a shallow state is also seen."}, "notes": ["Charges from +1 to −1 were calculated, in a supercell of 108 atoms whose images lie 12.5 Å apart. There, at one mean-value k-point, away from Γ, VASP relaxed eleven defect structures with PBEsol, and then, with r²SCAN, the best at each charge that the defect held. A relaxation stops, often at its first step in the second functional, once it is predicted to gain under 4 meV more in the first or 8 meV in the second, and that gain is counted. One that runs out of steps may have up to 50 meV left. The size correction (after Kumagai and Oba) uses a static permittivity of 22 to 34 by axis.", "Only its likeliest places were calculated, so a lower one may have been missed. Only the nearest neighbours are listed, so longer bonds may be left out.", "The remaining notes are on the crystal's structure and ground state.", "The gap in r²SCAN is typically 20 to 30% too narrow, by our tests."], "caution": "Some of these results are doubtful; see the notes after them.", "values": {"host_band_gap_eV": 5.19, "stable_charges": [1, -1], "transition_levels": [{"charges": "+1/-1", "above_valence_band_eV": 3.35, "below_conduction_band_eV": 1.84}]}, "structure": {"cell": {"a": 4.174, "c": 21.815}, "sites": [["Ba", "2a", 0, 0, 0], ["Ba", "4e", 0, 0, 0.1861], ["Hf", "4e", 0, 0, 0.4032], ["O", "2b", 0, 0, 0.5], ["O", "4e", 0, 0, 0.3078], ["O", "8g", 0, 0.5, 0.0958]], "relaxed_in": "r²SCAN", "starting_structure": "a calculated one from the Materials Project"}, "ground_state": {"method": "r²SCAN", "program": "our DFT code", "energy_above_hull_meV_per_atom": 0, "magnetic_order": "none"}, "notes_on_the_results": {"notes": ["VASP then ran HSE06 on four of the defect's structures and on the perfect cell, with the atoms held. Those are the states that were stable in r²SCAN or might become so, and the hybrid hasn't tested any other charge. The valence-band top is the perfect cell's highest level, moved by r²SCAN's step from its k-point to the true top, and the gap of 5.2 eV is HSE06's by our DFT code. These values leave out spin–orbit coupling, which narrows the ground state's gap by 0.04 eV.", "As the Fermi level rises through the gap, the defect's charge goes from +1 to −1. (+1/−1) lies 3.35 eV above the valence-band top and 1.84 eV below the conduction-band bottom. It takes more than one electron at once (negative U), and there the charge 0 lies 1.17 eV higher.", "Counting from the valence-band top, the study from r²SCAN's energies, in the same gap, has (+1/−1) at 3.27 eV.", "At a charge of +1, it has 1 O at 0.96 Å. At a charge of −1, it has 4 Ba at 2.46 Å and 4 O at 2.71 Å.", "HSE06 often makes so wide a gap too narrow, by a few tenths of an eV or, in the widest, by over 2 eV, so levels may lie further from one edge or both than is given, and one just inside the true gap may be missed."]}, "run_times": {"this_property": ["Our DFT code, r²SCAN single point (12 atoms, 64 k-points): 14 s on 4 vCPUs (AMD EPYC 7R43).", "Our DFT code, HSE06 single point with band energies (12 atoms, 25 k-points, bands at 5 k-points): 24 s on 16 vCPUs (AMD EPYC).", "Our DFT code, r²SCAN single point with band energies (12 atoms, 147 k-points, bands at 4 k-points): 14 s on 4 vCPUs (Intel Xeon Platinum 8488C).", "Our DFT code, r²SCAN DFPT Γ-point phonons, permittivity and Born charges with their ground state (12 atoms, 64 k-points, further k-points of its own for the field's response): 27 s on 16 vCPUs (Intel Xeon).", "pydefect, finite-size charge corrections, 19 runs: 2 to 4 s each on 4 vCPUs (Intel Xeon), summing to 44 s.", "Its runs, timed or not, include those on the perfect crystal, and the semilocal search for the defect's structures."]}}